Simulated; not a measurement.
{"formula": "GdAs", "space_group": "Fm-3m", "property": "relaxed structure and ground state", "method": {"name": "revPBE", "program": "dft", "in_general": "The crystal is relaxed with density functional theory in a plane-wave PAW code, using revPBE, a GGA functional, with spin. DFT starts from a learned potential's guess (PET-MAD or PET-OMat) where that lies near the starting structure, and from the starting structure too where the guess goes far. A few collinear magnetic orders are tried wherever a moment survives, and the relaxation keeps the starting symmetry unless such an order lowers it. All this is at 0 K, for perfectly ordered crystals, without zero-point energy, spin–orbit coupling, a Hubbard U or long-range dispersion forces."}, "caution": "Some of these results are doubtful; see the notes after them.", "values": {"volume_Å3_per_atom": 26.14, "density_g_per_cm3": 7.38, "formation_energy_eV_per_atom": -1.498, "band_gap_eV": 0.0, "magnetic_order": "ferromagnetic", "net_spin_moment_μB_per_formula_unit": 7.0, "largest_atomic_spin_moment_μB": 6.95}, "structure": {"cell": {"a": 5.935}, "sites": [["Gd", "4a", 0, 0, 0], ["As", "4b", 0.5, 0.5, 0.5]], "relaxed_in": "revPBE", "starting_structure": "a measured one from the Crystallography Open Database", "before_relaxation": {"space_group": "Fm-3m", "cell": {"a": 5.854}, "sites": [["Gd", "4a", 0, 0, 0], ["As", "4b", 0.5, 0.5, 0.5]]}}, "measured": ["Measured at an unlisted temperature: a = 5.854 Å (Wyckoff, Crystal Structures, volume 1, 1963; COD 9008637). The relaxed volume is 4.2% larger."], "notes_on_the_results": {"notes": ["Relaxed GdAs: space group Fm-3m, 2 atoms in the primitive cell, 26.14 Å³ per atom, 7.38 g/cm³", "Neighbours: Gd has 6 As at 2.97 Å [GdAs₆ octahedron]. As has 6 Gd at 2.97 Å.", "Formation energy: −1.498 eV per atom, from ferromagnetic hcp Gd (space group P6_3/mmc) and grey As (space group R-3m).", "Magnetism: undecided, since the lowest states are too close to rank with confidence. One has opposed spins and no net moment, and the results here are for another, which is ferromagnetic, with a net moment of 7.00 μB per formula unit (μ₀M = 1.560 T). The moments within atomic spheres, whose radii are about 0.4 of each atom's shortest bond and so grow with it, are Gd 6.95, As −0.06 μB.", "This is the lowest state found from four collinear starts. On the structure relaxed from parallel spins, rougher runs with fewer k-points give the states these energies in meV per Gd, by the share of Gd–Gd pairs that are opposed: parallel, 0; half at 4.20 Å and all at 5.94 Å, +0.5; 2/3 at 4.20 Å and none at 5.94 Å, +1.8; 2/3 at 4.20 Å and 1/3 at 5.94 Å, +2.7. With each relaxed and with the full k-points, the best other state lies 0.7 meV per Gd higher.", "Band gap (revPBE): none, so it is a metal. Its electrons could fill whole bands, but these overlap the next by at least 1.13 eV. The density of states at the Fermi level, averaged over about 0.1 eV, is 0.08 per eV per atom. Its spin polarisation is 60%, in favour of the majority spin. It isn't a half-metal: the minority spin has a gap of 0.29 eV, but the Fermi level lies 0.05 eV above it."]}, "run_times": {"this_calculation": ["revPBE single point, 5 runs (spin-polarised): from 3 s (2 atoms, 6×6×6 k-mesh) to 6 s (8 atoms, 256 k-points, light settings) on 4 vCPUs (AMD EPYC), summing to 23 s.", "revPBE single point (8 atoms, 1,024 k-points, spin-polarised): 15 s on 16 vCPUs (Intel Xeon).", "revPBE relaxation, 2 runs (2 atoms, spin-polarised): 6 s (12×12×12 k-mesh, 4 steps) and 8 s (16×16×16 k-mesh, 3 steps) on 4 vCPUs (AMD EPYC).", "revPBE relaxation (4 atoms, 2,048 k-points, spin-polarised, 4 steps): 7 s on 16 vCPUs (AMD EPYC).", "revPBE single point with band energies, 4 runs (2 atoms, 16×16×16 k-mesh, spin-polarised): from 5 s (bands at 5 k-points) to 7 s (bands at 145 k-points) on 4 vCPUs (AMD EPYC), summing to 24 s.", "Together these used 9.9 vCPU-minutes."]}}